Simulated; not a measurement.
{"formula": "Nd(NO3)3·6H2O", "space_group": "P-1", "property": "orbital make-up of the electronic states", "method": {"name": "r²SCAN+rVV10, with Löwdin's projections of the states", "program": "our DFT code", "known_error": "In our tests on 61 crystals, our DFT code and VASP agreed within 0.05 eV on a centre and 1 point on a share nine times in ten, but another choice of orbitals often changes a share by 10 to 60% of itself, and typically moves a centre by 0.1 eV, or by 0.3 for an early metal's d and 0.7 for a metal's p."}, "notes": ["Our DFT code projects the states on free atoms' orbitals, made orthogonal by Löwdin's method, and our own script averages over energy, so counts and shares are approximate.", "A shell's centre is the mean energy of the middle 80% of its filled states, over all its element's atoms, and its marks are the means around their 10% and 90% points. Its count includes its share of the bonds, so a formally empty shell has one too.", "What a shell has below the lowest energy that is counted, as in the 2s bands of N, O and F, is left out, so its count can be short.", "Energies are from the valence-band top, and states are counted down to −12 eV. A shell may have gaps between its marks, so its centre is a mean and needn't be a level. Weight in a distant band can pull a mark far out, and the centre too.", "The shares of the highest filled and the lowest empty state are means over any states that are degenerate with them. Those within 0.3 eV can differ, since a flatter band nearby can outweigh that state.", "The rest of the states lies in shells that aren't named, such as most elements' outer s, or in no orbital, as between the atoms. Most metals' empty p shells aren't projected on, so their neighbours' counts and shares take in part of that weight.", "The d shell of Nd is wide enough to take in part of the neighbours' states, so its weight in the filled states can be too high.", "The remaining notes are on the crystal's structure and ground state.", "Nd is calculated as trivalent, with its 4f electrons held in the core, so their moment and levels are left out. Its PAW file is pslibrary's, regenerated with an added f projector that was set by agreement with VASP.", "The gap in r²SCAN+rVV10 is usually too narrow, but the 4f levels that are left out, above all Pr's and Tb's, can really lie inside a wide gap, and make the real one narrower still."], "caution": "The crystal's structure or ground state is in some doubt; see the notes after the results.", "structure": {"cell": {"a": 6.556, "b": 8.952, "c": 11.543, "alpha": 69.16, "beta": 88.23, "gamma": 70.55}, "sites": [["N", "2i", 0.0735, 0.1667, 0.1748], ["N", "2i", 0.0653, 0.1635, 0.5059], ["N", "2i", 0.1804, 0.2689, 0.8151], ["H", "2i", 0.2016, 0.5342, 0.4908], ["H", "2i", 0.2196, 0.5302, 0.9843], ["H", "2i", 0.2409, 0.8409, 0.9376], ["H", "2i", 0.4572, 0.8706, 0.2993], ["H", "2i", 0.3016, 0.749, 0.7124], ["H", "2i", 0.3944, 0.3595, 0.527], ["H", "2i", 0.3667, 0.8937, 0.6131], ["H", "2i", 0.382, 0.6792, 0.133], ["H", "2i", 0.3951, 0.6628, 0.2746], ["H", "2i", 0.2748, 0.8329, 0.3814], ["H", "2i", 0.4208, 0.8969, 0.9728], ["H", "2i", 0.4132, 0.3563, 0.0444], ["Nd", "2i", 0.1956, 0.4034, 0.2742], ["O", "2i", 0.0039, 0.0728, 0.5976], ["O", "2i", 0.0311, 0.0739, 0.1302], ["O", "2i", 0.0641, 0.6933, 0.565], ["O", "2i", 0.0732, 0.6966, 0.8239], ["O", "2i", 0.0895, 0.3399, 0.8894], ["O", "2i", 0.1018, 0.3401, 0.7023], ["O", "2i", 0.2606, 0.1336, 0.2216], ["O", "2i", 0.2577, 0.1161, 0.4791], ["O", "2i", 0.2842, 0.4479, 0.4587], ["O", "2i", 0.2993, 0.4472, 0.0629], ["O", "2i", 0.3402, 0.1372, 0.8502], ["O", "2i", 0.3878, 0.6018, 0.2195], ["O", "2i", 0.3846, 0.7968, 0.9836], ["O", "2i", 0.419, 0.7792, 0.3599], ["O", "2i", 0.4237, 0.7781, 0.674]], "relaxed_in": "r²SCAN+rVV10", "starting_structure": "a calculated one from the Materials Project"}, "values": {"filled_shells": {"N 2p": {"electrons_per_atom": 1.8, "centre_eV": -7.62, "lower_mark_eV": -8.2, "upper_mark_eV": -6.9}, "H 1s": {"electrons_per_atom": 0.4, "centre_eV": -6.62, "lower_mark_eV": -8.0, "upper_mark_eV": -3.9}, "Nd 5d": {"electrons_per_atom": 1.1, "centre_eV": -3.53, "lower_mark_eV": -7.9, "upper_mark_eV": -0.9}, "O 2p": {"electrons_per_atom": 4.7, "centre_eV": -3.2, "lower_mark_eV": -7.7, "upper_mark_eV": -0.7}}, "shares_within_0.3_eV_of_the_valence_band_top_percent": {"O 2p": 98, "Nd 5d": 1, "the rest": 1}, "shares_within_0.3_eV_of_the_conduction_band_bottom_percent": {"O 2p": 54, "N 2p": 38, "Nd 5d": 2, "H 1s": 2, "the rest": 4}, "shares_of_the_highest_filled_state_percent": {"O 2p": 98, "Nd 5d": 1, "the rest": 1}, "shares_of_the_lowest_empty_state_percent": {"O 2p": 54, "N 2p": 38, "Nd 5d": 2, "H 1s": 2, "the rest": 4}}, "ground_state": {"method": "r²SCAN+rVV10", "program": "our DFT code", "energy_above_hull_meV_per_atom": 0, "magnetic_order_without_4f_moments": "none"}, "notes_on_the_results": {"notes": ["The remaining notes are on the crystal's structure and ground state.", "Learned potentials relaxed some other structures of this formula and put them higher, and DFT didn't calculate them, so one may still be lower."]}, "run_times": {"this_property": ["Our DFT code, r²SCAN+rVV10 single point with density of states (62 atoms, 48 k-points, 378-point k-mesh for the density of states): 6.6 min on 16 vCPUs (Intel Xeon)."]}}